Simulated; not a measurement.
{"formula": "BaP5", "space_group": "P2_1/m", "property": "electric field gradients and quadrupole couplings", "method": {"name": "r²SCAN+rVV10", "program": "dft", "known_error": "In our tests on 74 crystals, 83 quadrupole couplings of various elements lay typically 10% from the measured ones, and within 25% four times in five, though small ones can be far off."}, "notes": ["The gradients are for atoms at rest. Vzz is the tensor's principal value of largest size. A coupling is the size of eQVzz/h, for the isotope's tabulated quadrupole moment Q (Stone, IAEA, INDC(NDS)-0833, 2021). A site's number counts its element's sites in the structure's order."], "caution": "Some of these results are doubtful; see the notes after them.", "values": {"sites": {"Ba": {"Vzz_1e21_V_per_m2": -6.51, "asymmetry": 0.29, "Vzz_axis": "along c", "isotope": "137Ba", "quadrupole_coupling_size_MHz": 37.1, "highest_NQR_line_MHz": 18.8}, "P1": {"Vzz_1e21_V_per_m2": -12.2, "asymmetry": 0.7}, "P2": {"Vzz_1e21_V_per_m2": 6.19, "asymmetry": 0.28}, "P3": {"Vzz_1e21_V_per_m2": -8.55, "asymmetry": 0.3}}}, "structure": {"cell": {"a": 5.315, "b": 9.767, "c": 5.808, "beta": 105.8}, "sites": [["Ba", "2e", 0.066, 0.25, 0.3867], ["P", "2e", 0.3207, 0.25, 0.947], ["P", "4f", 0.3359, 0.5575, 0.4001], ["P", "4f", 0.3868, 0.5896, 0.0365]], "relaxed_in": "r²SCAN+rVV10", "starting_structure": "a calculated one from the Alexandria database"}, "ground_state": {"method": "r²SCAN+rVV10", "program": "dft", "energy_above_hull_meV_per_atom": 82, "magnetic_order": "none"}, "notes_on_the_results": {"notes": ["At P1, P2 and P3, a coarser mesh of k-points may change the gradient by up to a quarter, or by 0.04 × 10²¹ V/m² where it is small."]}, "run_times": {"this_property": ["r²SCAN+rVV10 single point with electric field gradients, 2 runs (12 atoms): 8 s (324 k-points) and 16 s (660 k-points) on 16 vCPUs (AMD EPYC)."]}}